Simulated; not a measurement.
{"formula": "AgMnIn2Te4", "space_group": "Fmm2", "property": "magnetic ground state among collinear orders", "method": {"name": "r²SCAN+rVV10", "program": "dft", "known_error": "On metals of V to Ni other than oxides and halides in our tests, it told rightly whether a magnet has a net moment or is an antiferromagnet in 82 of 96, made strong magnets' net moments 14% too large on average, and gave moments to 13 of 22 that have no magnetic order. Its competing phases and elements may have used one too. Put on one zero, their energies agreed within 0.13 meV per atom in nine of ten, but about one magnetic run in fifty ended in another state."}, "notes": ["The moments are spins alone, and a site's is that within a sphere whose radius is about 0.4 of its atom's shortest bond.", "The values with spin–orbit coupling rest on a further run, with no atom moved and the spins started along c. All the others leave it out.", "Moments that are too large can reverse the polarisation's sign, as they do in iron.", "In our tests, without rVV10, r²SCAN made most magnetic metals' net moments too large, a few by over half. A weak moment can be several times too large, and even a large one may not be real."], "caution": "Some of these results are doubtful; see the notes after them.", "structure": {"cell": {"a": 8.986, "b": 10.035, "c": 11.894}, "sites": [["Ag", "4a", 0, 0, 0], ["Mn", "4a", 0, 0, 0.4969], ["In", "8b", 0.25, 0.25, 0.2507], ["Te", "8c", 0, 0.2443, 0.6002], ["Te", "8d", 0.246, 0, 0.3645]], "relaxed_in": "r²SCAN+rVV10", "starting_structure": "a calculated one from the Alexandria database"}, "values": {"magnetic_order": "ferromagnetic", "kind_of_order_is_decided_in_this_method": true, "net_moment_μB_per_formula_unit": 4.7, "magnetisation_T": 0.2, "site_moments_μB": {"Mn": 4.33}, "spin_polarisation_at_fermi_level_percent": -22, "with_spin_orbit": {"sizes_of_spin_moments_μB": {"Mn": 4.34}, "net_spin_moment_μB_per_formula_unit": 4.86}, "without_it_on_the_same_k_points": {"sizes_of_spin_moments_μB": {"Mn": 4.34}, "net_spin_moment_μB_per_formula_unit": 4.86}, "list_of_orders": [{"order": "parallel spins", "energy_meV_per_magnetic_atom": 0}, {"order": "spins opposed in none of the Mn–Mn pairs at 6.74 Å and all at 7.45 Å", "energy_meV_per_magnetic_atom": 9.6}, {"order": "spins opposed in all of the Mn–Mn pairs at 6.74 Å and all at 7.45 Å", "energy_meV_per_magnetic_atom": 20}, {"order": "spins opposed in all of the Mn–Mn pairs at 6.74 Å and none at 7.45 Å", "energy_meV_per_magnetic_atom": 25}]}, "ground_state": {"method": "r²SCAN+rVV10", "program": "dft", "energy_above_hull_meV_per_atom": 91}, "notes_on_the_results": {"notes": ["By their coarse meshes of k-points, the list's energies can be several meV off.", "The polarisation is averaged over about 0.1 eV, and is negative since it favours the minority spin.", "The crystal's relaxation began in space group I-42m with 8 atoms in the primitive cell, and didn't keep that symmetry.", "This is the lowest state found from 14 collinear starts. The list's distances and energies, per Mn, are from rougher runs with fewer k-points, on one structure close to the final one. With the two compared states relaxed and with the full k-points, the best other state lies 5.4 meV per Mn higher.", "The starting structure's symmetry leaves electrons in a partly filled degenerate level, so strains that split it were tried too, and led to this state.", "Parallel spins gain 19.0 meV per Mn on leaving the crystal's symmetry, under which the electrons share a degenerate level's orbitals equally. That comes from filling some of those orbitals rather than others, together with the distortion, and mostly from the filling if the atoms hardly move."]}}